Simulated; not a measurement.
{"formula": "FePd2Cu5", "space_group": "Pbam", "property": "magnetic ground state among collinear orders", "method": {"name": "r²SCAN", "program": "dft", "known_error": "On metals of V to Ni other than oxides and halides in our tests, it told rightly whether a magnet has a net moment or is an antiferromagnet in 82 of 96, made strong magnets' net moments 14% too large on average, and gave moments to 13 of 22 that have no magnetic order. Its competing phases and elements may have used any of our builds. Put on one zero, their energies agreed within 0.13 meV per atom in nine of ten, but about one magnetic run in fifty ended in another state."}, "notes": ["The moments are spins alone, and a site's is that within a sphere whose radius is about 0.4 of its atom's shortest bond.", "A label such as Cu1 counts that element's sites, in the structure's order.", "Moments that are too large can reverse the polarisation's sign, as they do in iron.", "r²SCAN puts the magnetic metals Cr, Fe and Co too low in energy beside many of their compounds, so one that has been made can seem unstable, most of all where that element is among its competing phases.", "In our tests r²SCAN made most magnetic metals' net moments too large, a few by over half. A weak moment can be several times too large, and even a large one may not be real."], "caution": "Some of these results are doubtful; see the notes after them.", "values": {"magnetic_order": "ferromagnetic", "kind_of_order_is_decided_in_this_method": true, "net_moment_μB_per_formula_unit": 3.77, "magnetisation_T": 0.44, "site_moments_μB": {"Fe": 3.36, "Pd": 0.16, "Cu1": 0.05, "Cu3": 0.06}, "spin_polarisation_at_fermi_level_percent": -48, "list_of_orders": [{"order": "parallel spins", "energy_meV_per_magnetic_atom": 0}, {"order": "spins opposed in none of the Fe–Fe pairs at 3.66 Å, all at 5.23 Å and half at 5.86 Å", "energy_meV_per_magnetic_atom": 6.5}, {"order": "spins opposed in none of the Fe–Fe pairs at 3.66 Å, none at 5.23 Å and all at 5.86 Å", "energy_meV_per_magnetic_atom": 15.7}, {"order": "spins opposed in none of the Fe–Fe pairs at 3.66 Å, none at 5.23 Å and half at 5.86 Å", "energy_meV_per_magnetic_atom": 15.8}, {"order": "spins opposed in all of the Fe–Fe pairs at 3.66 Å, none at 5.23 Å and all at 5.86 Å", "energy_meV_per_magnetic_atom": 71}]}, "structure": {"cell": {"a": 5.225, "b": 10.491, "c": 3.662}, "sites": [["Fe", "2a", 0, 0, 0], ["Pd", "4h", 0.2413, 0.1227, 0.5], ["Cu", "2c", 0, 0.5, 0], ["Cu", "4g", 0.0071, 0.7498, 0], ["Cu", "4h", 0.2401, 0.3722, 0.5]], "relaxed_in": "r²SCAN", "starting_structure": "a calculated one from the Alexandria database"}, "ground_state": {"method": "r²SCAN", "program": "dft", "energy_above_hull_meV_per_atom": 38}, "notes_on_the_results": {"notes": ["By their coarse meshes of k-points, the list's energies can be several meV off.", "The polarisation is averaged over about 0.1 eV, and is negative since it favours the minority spin.", "This is the lowest state found from 11 collinear starts. The list's distances and energies, per Fe, are from rougher runs with fewer k-points, on the structure relaxed from parallel spins. With the two compared states relaxed and with the full k-points, the best other state of short period (spins opposed in none of the pairs at 3.66 Å, none at 5.23 Å and all at 5.86 Å) lies 15.2 meV per Fe higher. An order that turns over less often, as with two layers up and two down, or unevenly, as with one spin in four, lies closer to parallel spins, at +5.8 meV per Fe with the full k-points, but isn't counted as the best other state. The list leaves out further states, from +35 up."]}}